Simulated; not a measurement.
{"formula": "BaCrO4", "space_group": "Pnma", "property": "relaxed structure and ground state", "method": {"name": "LDA", "program": "dft", "in_general": "The crystal is relaxed with density functional theory in a plane-wave PAW code, using LDA, the local density approximation, with spin. DFT starts from a learned potential's guess (PET-MAD or PET-OMat) where that lies near the starting structure, and from the starting structure too where the guess goes far. A few collinear magnetic orders are tried wherever a moment survives, and the relaxation keeps the starting symmetry unless such an order lowers it. All this is at 0 K, for perfectly ordered crystals, without zero-point energy, spin–orbit coupling, a Hubbard U or long-range dispersion forces.", "caveats": ["Its PAW files were made for PBE, and in tests two programs' LDA formation energies typically differed by 0.01 eV per atom, and by 0.02 in oxides."]}, "structure": {"cell": {"a": 8.942, "b": 5.332, "c": 7.169}, "sites": [["Ba", "4c", 0.1853, 0.25, 0.1539], ["Cr", "4c", 0.0546, 0.25, 0.6981], ["O", "4c", 0.1757, 0.25, 0.5289], ["O", "4c", 0.3819, 0.25, 0.8726], ["O", "8d", 0.0824, 0.0021, 0.8279]], "relaxed_in": "LDA", "starting_structure": "a calculated one from the Materials Project", "before_relaxation": {"space_group": "Pnma", "cell": {"a": 9.153, "b": 5.537, "c": 7.364}, "sites": [["Ba", "4c", 0.1839, 0.25, 0.1549], ["Cr", "4c", 0.0573, 0.25, 0.6943], ["O", "4c", 0.1804, 0.25, 0.5324], ["O", "4c", 0.3895, 0.25, 0.8832], ["O", "8d", 0.0817, 0.0083, 0.8226]]}}, "values": {"volume_Å3_per_atom": 14.24, "density_g_per_cm3": 4.92, "formation_energy_eV_per_atom": -2.703, "band_gap_eV": 2.86, "least_direct_gap_eV": 2.9, "magnetic_order": "none"}, "notes_on_the_results": {"notes": ["Relaxed BaCrO₄: space group Pnma, 24 atoms in the primitive cell, 14.24 Å³ per atom, 4.92 g/cm³", "Neighbours: Ba has 12 O at 2.68 to 3.15 Å. Cr has 4 O (2 at 1.63 and 2 at 1.64 Å) [CrO₄ tetrahedron]. O1 has 1 Cr at 1.63 Å and 3 Ba (1 at 2.69 and 2 at 3.07 Å). O2 has 1 Cr at 1.63 Å and 3 Ba (1 at 2.68 and 2 at 3.15 Å). O3 has 1 Cr at 1.64 Å and 3 Ba (1 at 2.75, 1 at 2.77 and 1 at 2.84 Å). The shortest Ba–Cr distance is 3.47 Å.", "Formation energy: −2.703 eV per atom, from bcc Ba (space group Im-3m), bcc Cr (space group Im-3m) and O₂ molecules.", "Magnetism: no moments survive from a start with parallel spins.", "Band gap (LDA): 2.86 eV, indirect, from the zone-boundary point k = (0.5, 0, 0.5) to Γ. The least direct gap is 2.90 eV, at Γ. Here k is in the reciprocal axes of the conventional cell."]}, "run_times": {"this_calculation": ["LDA single point, 2 runs (24 atoms): 15 s (120 k-points) and 46 s (24 k-points, spin-polarised) on 4 vCPUs (Intel Xeon).", "LDA relaxation (24 atoms, 24 k-points, 13 steps): 2.1 min on 4 vCPUs (Intel Xeon).", "LDA single point with band energies (24 atoms, 36 k-points, bands at 56 k-points): 7 s on 16 vCPUs (AMD EPYC).", "LDA single point with band energies, 2 runs (24 atoms, 36 k-points): 16 s (bands at 8 k-points) and 22 s (bands at 21 k-points) on 4 vCPUs (Intel Xeon).", "Together these used 17 vCPU-minutes."]}}